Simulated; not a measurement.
{"formula": "CaZr(PO4)2", "space_group": "C2/m", "property": "band gap", "method": {"name": "HSE06, without phonons or spin–orbit coupling, but for the values that name the coupling", "program": "dft", "known_error": "In our tests on crystals other than halides to which it gave 4 to 6 eV, HSE06 missed 14 measured band gaps by 0.4 eV on average, nearly always too narrow, and 28 edges of absorption by as much, either way."}, "notes": ["Coordinates of k are in the reciprocal axes of the conventional cell."], "caution": "The crystal's structure or ground state is in some doubt; see the notes after the results.", "structure": {"cell": {"a": 8.202, "b": 5.353, "c": 7.196, "beta": 90.29}, "sites": [["Ca", "2a", 0, 0, 0], ["Zr", "2c", 0, 0, 0.5], ["P", "4i", 0.3578, 0, 0.7379], ["O", "4i", 0.2404, 0, 0.5706], ["O", "4i", 0.2755, 0, 0.923], ["O", "8j", 0.033, 0.2628, 0.2831]], "relaxed_in": "r²SCAN", "starting_structure": "a calculated one from the Open Quantum Materials Database"}, "values": {"band_gap_eV": 5.54, "gap_type": "direct", "valence_top_at": "zone-boundary point k = (1, 0, 0)", "conduction_bottom_at": "zone-boundary point k = (1, 0, 0)", "least_direct_gap_eV": 5.54, "band_gap_with_spin_orbit_eV": 5.54}, "ground_state": {"method": "r²SCAN", "program": "dft", "energy_above_hull_meV_per_atom": 42, "band_gap_eV": 4.32, "magnetic_order": "none"}, "notes_on_the_results": {"notes": ["The valence bands are as high at a point near k = (0.33, 0, −0.07), to within 0.01 eV.", "Spin–orbit coupling doesn't change the gap in r²SCAN on this structure, and so is taken not to change HSE06's.", "The remaining notes are on the crystal's structure and ground state.", "The crystal lies 42 meV per atom above another structure of this formula, one from the Materials Project in space group Pnma."]}, "run_times": {"this_property": ["HSE06 single point with band energies (12 atoms, 45 k-points, bands at 6 k-points): 16 s on 16 vCPUs (AMD EPYC).", "r²SCAN+SOC single point with band energies (12 atoms, 60 k-points, with a search for the band edges over many further k-points): 13 s on 16 vCPUs (AMD EPYC).", "Together these used 7.7 vCPU-minutes.", "Of these, the runs added for a study of the band edges with spin–orbit coupling (methods run: r²SCAN+SOC) used 3.5 vCPU-minutes.", "A calculation may also rest on runs that weren't added for it."]}}